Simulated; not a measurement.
{"formula": "VMo2Cr3", "space_group": "Cmmm", "property": "electric field gradients and quadrupole couplings", "method": {"name": "r²SCAN", "program": "dft", "known_error": "In our tests on 74 crystals, none a known magnet or with a U, 83 quadrupole couplings lay typically 10% from the measured ones, but small ones can be far off, and in four salts with nearly degenerate d orbitals Fe's Mössbauer splittings were mostly 1.6 to 3 times too large."}, "notes": ["The gradients are for atoms at rest. Vzz is the tensor's principal value of largest size. A coupling is the size of eQVzz/h, for the isotope's tabulated quadrupole moment Q (Stone, IAEA, INDC(NDS)-0833, 2021). A site's number counts its element's sites in the structure's order.", "The gradients are those of the magnetic state, whose order, uneven filling of the orbitals or slight distortion can give a site a gradient or an asymmetry that the structure's symmetry forbids. Where it makes a site's atoms differ, the largest is given. An NQR line leaves out the hyperfine field of that order, which would split it.", "The remaining notes are on the crystal's structure and ground state.", "r²SCAN puts the magnetic metals Cr, Fe and Co too low in energy beside many of their compounds, so one that has been made can seem unstable, most of all where that element is among its competing phases.", "r²SCAN can give a metal moments that are too large, or that the real one lacks, and can choose the wrong order."], "caution": "Some of these results are doubtful; see the notes after them.", "values": {"sites": {"V": {"Vzz_1e21_V_per_m2": -0.19, "asymmetry": 0.75, "Vzz_axis": "along a", "isotope": "51V", "quadrupole_coupling_size_MHz": 0.238, "highest_NQR_line_MHz": 0.048}, "Mo": {"Vzz_1e21_V_per_m2": -0.09, "asymmetry": 0.74, "isotope": "95Mo", "quadrupole_coupling_size_MHz": 0.048, "highest_NQR_line_MHz": 0.013}, "Cr1": {"Vzz_1e21_V_per_m2": 0.15, "asymmetry": 0.24, "isotope": "53Cr", "quadrupole_coupling_size_MHz": 0.546, "highest_NQR_line_MHz": 0.275}, "Cr2": {"Vzz_1e21_V_per_m2": 0.09, "asymmetry": 0.53, "isotope": "53Cr", "quadrupole_coupling_size_MHz": 0.312, "highest_NQR_line_MHz": 0.163}}}, "structure": {"cell": {"a": 4.231, "b": 12.666, "c": 2.992}, "sites": [["V", "2a", 0, 0, 0], ["Mo", "4i", 0, 0.3351, 0], ["Cr", "2c", 0.5, 0, 0.5], ["Cr", "4j", 0, 0.1657, 0.5]], "relaxed_in": "r²SCAN", "starting_structure": "a calculated one from the Alexandria database"}, "ground_state": {"method": "r²SCAN", "program": "dft", "energy_above_hull_meV_per_atom": 153, "magnetic_order": "ferrimagnetic"}, "notes_on_the_results": {"notes": ["By Löwdin's projections, V's d orbitals hold 3.86 electrons, and dxy + dx²−y² − (dxz + dyz)/2 − dz² is −0.02, with z along the axis of Vzz. These counts move charge from anions to cations, so they compare only between sites with like neighbours, and to about 0.03 electron. A positive imbalance makes Vzz more positive, but uneven p orbitals, which aren't counted, often outweigh it.", "At Mo, Cr1 and Cr2, a coarser mesh of k-points may change the gradient by up to a quarter, or by 0.04 × 10²¹ V/m² where it is small."]}, "run_times": {"this_property": ["r²SCAN single point with electric field gradients, 2 runs (6 atoms, spin-polarised): 53 s (2,304 k-points) and 92 s (5,100 k-points) on 16 vCPUs (AMD EPYC).", "r²SCAN single point (6 atoms, 1,080 k-points, spin-polarised): 1.8 min on 4 vCPUs (AMD EPYC).", "Together these used 46 vCPU-minutes."]}}